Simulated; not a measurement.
{"formula": "Ba3TeS2", "space_group": "Immm", "property": "orbital make-up of the electronic states", "method": {"name": "r²SCAN+rVV10, with Löwdin's projections of the states", "program": "our DFT code", "known_error": "In our tests on 61 crystals, our DFT code and VASP agreed within 0.05 eV on a centre and 1 point on a share nine times in ten, but another choice of orbitals often changes a share by 10 to 60% of itself, and typically moves a centre by 0.1 eV, or by 0.3 for an early metal's d and 0.7 for a metal's p."}, "notes": ["Our DFT code projects the states on free atoms' orbitals, made orthogonal by Löwdin's method, and our own script averages over energy, so counts and shares are approximate.", "A shell's centre is the mean energy of the middle 80% of its filled states, over all its element's atoms, and its marks are the means around their 10% and 90% points. Its count includes its share of the bonds, so a formally empty shell has one too.", "Energies are from the valence-band top, and states are counted down to −17 eV. A shell may have gaps between its marks, so its centre is a mean and needn't be a level. Weight in a distant band can pull a mark far out, and the centre too.", "The shares of the highest filled and the lowest empty state are means over any states that are degenerate with them. Those within 0.3 eV can differ, since a flatter band nearby can outweigh that state.", "The rest of the states lies in shells that aren't named, such as most elements' outer s, or in no orbital, as between the atoms. Most metals' empty p shells aren't projected on, so their neighbours' counts and shares take in part of that weight.", "The empty d shell of Ba is projected on for the shares, and not for the counts.", "The d shell of Ba is wide enough to take in part of the neighbours' states, so its weight in the filled states can be too high.", "These states are calculated without spin–orbit coupling, which would split Ba 5p and Te 5p.", "The remaining notes are on the crystal's structure and ground state.", "The gap in r²SCAN+rVV10 is typically 20 to 30% too narrow, by our tests.", "With spin–orbit coupling a gap in r²SCAN+rVV10 is usually too narrow, so it needn't be nearer the real one than the gap without."], "caution": "The crystal's structure or ground state is in some doubt; see the notes after the results.", "values": {"filled_shells": {"Ba 5p": {"electrons_per_atom": 6.0, "centre_eV": -12.22, "lower_mark_eV": -12.7, "upper_mark_eV": -11.4}, "Te 5s": {"electrons_per_atom": 1.8, "centre_eV": -9.16, "lower_mark_eV": -10.9, "upper_mark_eV": -8.9}, "Te 5p": {"electrons_per_atom": 5.4, "centre_eV": -0.88, "lower_mark_eV": -1.8, "upper_mark_eV": -0.3}, "S 3p": {"electrons_per_atom": 5.5, "centre_eV": -1.23, "lower_mark_eV": -1.8, "upper_mark_eV": -0.8}}, "shares_within_0.3_eV_of_the_valence_band_top_percent": {"Te 5p": 72, "S 3p": 16, "Ba 5d": 9, "the rest": 4}, "shares_within_0.3_eV_of_the_conduction_band_bottom_percent": {"Ba 5d": 95, "S 3p": 1, "Te 5p": 1, "the rest": 3}, "shares_of_the_highest_filled_state_percent": {"Te 5p": 72, "S 3p": 22, "Ba 5d": 3, "the rest": 3}, "shares_of_the_lowest_empty_state_percent": {"Ba 5d": 98, "the rest": 2}}, "structure": {"cell": {"a": 4.641, "b": 6.661, "c": 14.014}, "sites": [["Ba", "2a", 0, 0, 0], ["Ba", "4i", 0, 0, 0.3182], ["Te", "2d", 0.5, 0, 0.5], ["S", "4j", 0.5, 0, 0.165]], "relaxed_in": "r²SCAN+rVV10", "starting_structure": "a calculated one from the Alexandria database"}, "ground_state": {"method": "r²SCAN+rVV10", "program": "our DFT code", "energy_above_hull_meV_per_atom": 45, "magnetic_order": "none"}, "notes_on_the_results": {"notes": ["The highest energy at which Ba 5p holds most of the states is −11.93 eV, and the next band begins 1.00 eV above that.", "The remaining notes are on the crystal's structure and ground state.", "Another structure of this formula, one from OQMD in space group P-3m1, lies 18 meV per atom below the crystal."]}, "run_times": {"this_property": ["Our DFT code, r²SCAN+rVV10 single point with density of states, 2 runs (6 atoms, 6×6×6 k-mesh, 13×13×13 k-mesh for the density of states): 25 s each on 16 vCPUs (AMD EPYC).", "Of these, the runs added for the analysis of the shells (methods run: r²SCAN+rVV10) used 6.7 vCPU-minutes.", "Of these, the runs added for the analysis of the band edges (methods run: r²SCAN+rVV10) used 6.7 vCPU-minutes.", "A calculation may also rest on runs that weren't added for it."]}}